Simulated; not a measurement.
{"formula": "Ba2HgO3", "space_group": "R-3m", "property": "relaxed structure and formation energy", "method": {"name": "r²SCAN", "program": "dft", "known_error": "On oxides and halides in our tests, it missed measured formation enthalpies by 0.07 eV per atom and volumes by 1% on average. Its competing phases and elements may have used any of our builds. Put on one zero, their energies agreed within 0.13 meV per atom in nine of ten, but about one magnetic run in fifty ended in another state."}, "notes": ["A learned potential took the relaxation's first steps, and DFT finished it. No distortion of lower symmetry was looked for, except any that an order of spins or orbitals brings, so the crystal may be unstable against one.", "The values with spin–orbit coupling rest on a further run, with no atom moved. All the others leave it out.", "The hull is built from a list of measured and predicted phases of these elements, in the same method. Most of those were relaxed by a learned potential and then loosely by DFT, which in a few left the potential's cell as it was.", "A label such as O1 counts that element's sites, in the structure's order.", "The formation energy is relative to bcc Ba, solid Hg and O₂ molecules.", "The gap in r²SCAN is typically 20 to 30% too narrow, by our tests."], "values": {"formation_energy_eV_per_atom": -2.097, "energy_above_hull_meV_per_atom": 8, "cohesive_energy_eV_per_atom": 4.27, "band_gap_eV": 2.68, "gap_is_direct": true, "least_direct_gap_eV": 2.68, "density_g_per_cm3": 6.38, "volume_Å3_per_atom": 22.7, "magnetic_order": "none", "formation_energy_with_spin_orbit_eV_per_atom": -2.106, "band_gap_with_spin_orbit_eV": 2.6, "least_direct_gap_with_spin_orbit_eV": 2.6, "dimensions_of_bonding": 3, "is_polar": false, "nearest_neighbours_Å": {"Hg–O": 1.96, "Ba–O": 2.67}, "neighbours": {"Ba": "6 O (3 at 2.67 and 3 at 2.81 Å) [BaO₆ octahedron, angles 85 to 98°]", "Hg": "2 O at 1.96 Å (180° apart)", "O1": "6 Ba at 2.81 Å", "O2": "1 Hg at 1.96 Å and 3 Ba at 2.67 Å"}, "shortest_distances_of_other_pairs_Å": {"Ba–Ba": 3.91}, "lowest_mixture_of_other_formulas": [{"formula": "BaHgO2", "space_group": "R-3m", "share_of_atoms": 0.667, "formation_energy_eV_per_atom": -1.778, "structure_is_from": "the Materials Project"}, {"formula": "BaO", "space_group": "Fm-3m", "share_of_atoms": 0.333, "formation_energy_eV_per_atom": -2.759, "structure_is_from": "the Materials Project"}], "energy_above_that_mixture_meV_per_atom": 8}, "structure": {"cell": {"a": 4.028, "c": 29.076}, "sites": [["Ba", "6c", 0, 0, 0.2208], ["Hg", "3a", 0, 0, 0], ["O", "3b", 0, 0, 0.5], ["O", "6c", 0, 0, 0.0675]], "relaxed_in": "r²SCAN", "before_relaxation": {"source": "a calculated one, made by putting other elements into a structure from the Materials Project or the Crystallography Open Database and relaxing it with the learned potential PET-OMat", "space_group": "R-3m", "cell": {"a": 4.097, "c": 29.429}, "sites": [["Ba", "6c", 0, 0, 0.2205], ["Hg", "3a", 0, 0, 0], ["O", "3b", 0, 0, 0.5], ["O", "6c", 0, 0, 0.0679]]}}, "notes_on_the_results": {"notes": ["Through its 6 O, Ba shares edges with 9 Ba, and corners with 3 Ba (Ba–O–Ba 180°). That count leaves out Hg.", "Another structure of this formula, one built by analogy with a form of Ba₂ZnO₃, in space group C2/c, lies 90 meV per atom above the crystal.", "No moments survive from a start with parallel spins.", "The band gap is direct, at the zone-boundary point k = (0.5, 0, 0.5). Here k is in the reciprocal axes of the conventional cell."]}, "run_times": {"relaxation_and_ground_state": ["r²SCAN single point, 2 runs (6 atoms): 6 s (100 k-points, spin-polarised) and 7 s (392 k-points) on 4 vCPUs (Intel Xeon).", "r²SCAN relaxation (6 atoms, 100 k-points, 4 steps): 6 s on 4 vCPUs (Intel Xeon 6975P-C).", "r²SCAN single point with band energies, 3 runs (6 atoms, 100 k-points): from 6 s (bands at 17 k-points) to 9 s (bands at 59 k-points) on 4 vCPUs, summing to 21 s.", "r²SCAN single point (6 atoms, 64 k-points): 5 s on 4 vCPUs (AMD EPYC).", "r²SCAN+SOC single point with band energies (6 atoms, 64 k-points, bands at 9 k-points): 13 s on 4 vCPUs (Intel Xeon).", "Together these used 3.9 vCPU-minutes."]}}